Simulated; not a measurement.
{"molecule": "HfCl3(OMe)", "what": "How trichloro(methoxo)hafnium ionises, takes up an electron and breaks into ions, in the gas", "formula": "CH3Cl3HfO", "ligands": {"OMe": "methoxo"}, "about": "Each species is calculated as one molecule in vacuum, in its lowest form found. Molecules are chosen to fill series, and some have never been made.", "series": ["The ions of MCl3(OMe), in the gas", "The ions of HfCl3X, in the gas", "The ions of HfClₙ(OMe), in the gas", "The ions of HfCl₄₋ₙ(OMe)ₙ, in the gas", "Ions by the loss of Cl from MCl3(OMe), in the gas", "Ions by the loss of Cl from HfCl3X, in the gas", "Ions by the loss of Cl from HfClₙ(OMe), in the gas", "Ions by the loss of Cl from HfCl₄₋ₙ(OMe)ₙ, in the gas", "Ions by the loss of OMe from MCl3(OMe), in the gas", "Ions by the loss of X from HfCl3X, in the gas", "Ions by the loss of OMe from HfClₙ(OMe), in the gas", "Ions by the loss of OMe from HfCl₄₋ₙ(OMe)ₙ, in the gas"], "method": {"program": "PySCF 2.15.1, with density fitting. Our own code converges most of its orbitals, by direct minimisation, moves the atoms, and does some of its sums in a faster order.", "structures": "Relaxed in ωB97X-D3(BJ) and def2-TZVP (def2-SVP on C and H past 12 atoms), with core potentials beyond Kr, and with diffuse s and p functions for an anion. Differences of its forces gave the harmonic vibrations. Hirshfeld's charges and spins rest on spherical, spin-restricted Hartree–Fock atoms in their ground configurations, with fractional fillings.", "search": "A neutral's shapes, conformers and spins were searched with the learned potential OrbMol-v2, and then with DFT. Each ion was relaxed in its likely spins, first in def2-SVP, from the neutral's structure, from forms that the potential proposed and, with up to 8 atoms, from stretched and bent ones. It's the lowest form that any start reached, even if its bonds changed. Other isomers weren't searched for, and may lie lower.", "energies": "Differences of single points on those structures, with all electrons and scalar relativity (X2C), in x2c-TZVPPall with diffuse s, p and d functions (on H, x2c-TZVPall with a diffuse s). Each electronic state is the lowest found in ωB97X-D3(BJ), and the other methods start from it. Open shells are unrestricted, and so is a singlet where that was found to lower it. The main method is ωB97M-V, whose VV10 term is added after convergence, and B2GP-PLYP is a double hybrid. Each species has the spin that is lowest in ωB97M-V, unless all three other functionals put another lower. PBE0, and r²SCAN more so, tend to spread a hole or an extra electron too widely, which makes such ions too stable. An anion counts only if it holds its electron, in ωB97M-V and at its own structure, since the energy of one that doesn't depends on the basis.", "CCSD(T)": "On BHandHLYP's determinant of the same state, in x2c-QZVPPall with diffuse s to f functions (on H, x2c-TZVPPall with diffuse s and p). The empty orbitals are cut to the natural ones with fillings over about 10⁻⁴, and MP2 adds the rest. The valence is correlated, with the outer core of groups 1 to 12 and the filled d shell of groups 13 and 14. It isn't extrapolated to a complete basis.", "shared_terms": "Every method's value includes the same spin–orbit shift, from two-component X2C with Boettger's screening, in a split-valence basis, with 30% exact and 70% non-collinear Slater exchange, whose spin part is scaled where a transition metal's spin would otherwise change. In tests that scaling itself lowered a state by up to 0.14 eV (2% of an ionisation energy), and which states had it isn't recorded. The shift can also miss much of a degenerate level's lowering, which matters most in small radicals of heavy metals. Adiabatic values and thresholds are for 0 K, with the same unscaled zero-point energies. Vertical ones have none. An affinity is positive where the anion lies below the neutral.", "neutrals_whose_search_was_refined_in_PBE0-D3(BJ)_in_dft": ["HfCl3(OMe)", "HfCl2(OMe)", "HfCl3", "OCH3"]}, "checks_against_measurements": ["On 24 measured vertical ionisation energies of transition metals' compounds (d⁰ and d¹⁰ halides and oxides, metallocenes and two carbonyls), ωB97M-V is off by a mean of 0.22 eV (2.3%), which passes the limit of 5% that was set beforehand, as do its trends. It had no case like this one, so this counts as unchecked.", "On 23 measured adiabatic ionisation energies of transition metals' compounds (small oxides, carbonyls, Cp compounds and three monofluorides), ωB97M-V is off by a mean of 0.22 eV (2.9%), which passes the limit of 5% that was set beforehand, as do its trends. It had no case like this one, so this counts as unchecked.", "On 36 measured adiabatic electron affinities of transition metals' compounds (mostly oxides and carbonyls, with only two halides), ωB97M-V is off by a mean of 0.20 eV (9.8%), which passes the limit of 12% that was set beforehand, as do its trends. It had no case like this one, so this counts as unchecked.", "On 14 measured vertical detachment energies (two thirds of them of metal halides' closed-shell anions), ωB97M-V is off by a mean of 0.13 eV (2.7%), but that is too few to judge. It gave no value for 1 more. Its mean signed error is -2.0%, and its largest is 0.22 eV. Its differences between related molecules are 17% off, and 5 of the 5 that are clearly not zero have the right sign. The other methods' mean errors are PBE0-D3(BJ) 11.1% on 14, r²SCAN-D4 15.0% on 14, B2GP-PLYP-D3(BJ) 5.4% on 14, CCSD(T) 1.2% on 14.", "On 16 measured thresholds of dissociative ionisation (of halomethanes, three hydrides and three carbonyls), ωB97M-V is off by a mean of 0.25 eV (2.1%), which passes the limit of 3% that was set beforehand, as do its trends. It had no case like this one, so this counts as unchecked.", "Vertical affinities and the other thresholds have no check of their own."], "check_of_the_search": "120 of these molecules, of up to 25 atoms, were drawn at random and calculated again from other starts, with twice the search. Of 63 main-group ones, 59 kept their ionisation energies and adiabatic affinity within 0.05 eV (about 0.5% of an ionisation energy), and in 1 a value changed by over 0.2 eV or only one search found the ion. Of 57 with a transition metal, 54 kept their ionisation energies and adiabatic affinity within 0.05 eV (about 0.5% of an ionisation energy), and in none a value changed by over 0.2 eV or only one search found the ion.", "check_in_a_second_code": "Psi4 1.11 repeated ωB97M-V's single points for 56 small molecules drawn at random, from its own first guess and with no search for the electronic state. Of 99 adiabatic ionisation energies and affinities, 88 agree within 0.02 eV (about 0.2% of an ionisation energy, or 1% of an affinity), and 9 differ by over 0.1 eV. In 8 of those Psi4's total energies are the higher, as they would be if it stopped in a higher state. The median difference is 0.3 meV. ", "ionisation": {"vertical_ionisation_energy": {"eV": {"ωB97M-V": 11.33, "PBE0-D3(BJ)": 10.83, "r²SCAN-D4": 10.47, "B2GP-PLYP-D3(BJ)": 11.46, "CCSD(T)": 11.49}, "agreement": "They agree on its sign, and span 1.02 eV (9% of ωB97M-V's).", "of_which_eV": {"spin–orbit": -0.01}}, "adiabatic_ionisation_energy": {"eV": {"ωB97M-V": 10.61, "PBE0-D3(BJ)": 10.44, "r²SCAN-D4": 10.33, "B2GP-PLYP-D3(BJ)": 10.74, "CCSD(T)": 10.81}, "agreement": "They agree on its sign, and span 0.48 eV (5% of ωB97M-V's).", "of_which_eV": {"zero-point": -0.11, "spin–orbit": 0.02}}, "the_ion's_relaxation_from_the_neutral's_structure_in_ωB97M-V_eV": -0.64, "the_orbital_that_is_emptied_in_ωB97M-V": {"percent_on": {"O 2p": 48, "Cl 3p": 35, "H 1s": 10, "C 2p": 6}, "rms_radius_Å": 2.2, "without_that_electron_it_is_a": "doublet"}}, "attachment": {"adiabatic_electron_affinity": {"eV": {"ωB97M-V": 0.62, "PBE0-D3(BJ)": 0.6, "r²SCAN-D4": 0.62, "B2GP-PLYP-D3(BJ)": 0.53, "CCSD(T)": 0.6}, "agreement": "They agree on its sign, and span 0.09 eV (15% of ωB97M-V's).", "of_which_eV": {"zero-point": 0.04, "spin–orbit": -0.03}}, "anion's_vertical_detachment_energy": {"eV": {"ωB97M-V": 2.09, "PBE0-D3(BJ)": 2.09, "r²SCAN-D4": 2.12, "B2GP-PLYP-D3(BJ)": 2.01, "CCSD(T)": 2.03}, "agreement": "They agree on its sign, and span 0.11 eV (5% of ωB97M-V's).", "of_which_eV": {"spin–orbit": 0.01}}, "the_extra_electron's_orbital_in_the_relaxed_anion_in_ωB97M-V": {"percent_on": {"Hf 5d": 59, "Hf 6s": 26, "Cl 3p": 6, "beyond the free atoms' filled and partly filled shells": 7}, "rms_radius_Å": 1.8, "without_that_electron_it_is_a": "singlet"}, "notes": ["At the neutral's structure, HfCl3(OMe)⁻ isn't bound in these calculations, so no vertical affinity is given.", "With its dipole of 3.3 D in ωB97M-V, the neutral may hold an electron very weakly at its own structure, farther out than these bases reach."]}, "breaking": {"a_threshold_is": "The least energy that an electron has to bring, for two parts at rest in their lowest forms. An ion can appear later than that, since no barrier or rate of breaking is calculated, and attachment happens only at the molecule's resonances, which aren't calculated either. A negative threshold means that the step gives out energy. To break a bond into neutrals or an ion pair, an electron usually has to excite the molecule first, which can take several eV more than the energy given. Only the breaks that are listed were calculated, and another, such as one within a ligand or the loss of H2 or HX, may need less.", "breaks": [{"parts": [{"species": "HfCl2(OMe)", "name": "dichloro(methoxo)hafnium", "spins": {"HfCl2(OMe)": "doublet", "HfCl2(OMe)⁺": "singlet", "HfCl2(OMe)⁻": "singlet"}, "in_ωB97M-V_eV": {"adiabatic ionisation energy": 7.12, "adiabatic electron affinity": 0.95}}, {"species": "Cl", "name": "chlorine atom", "spins": {"Cl": "doublet", "Cl⁺": "triplet", "Cl⁻": "singlet"}, "in_ωB97M-V_eV": {"adiabatic ionisation energy": 12.99, "adiabatic electron affinity": 3.59}}], "thresholds": [{"bond dissociation energy at 0 K": "HfCl3(OMe) → HfCl2(OMe) + Cl", "eV": {"ωB97M-V": 5.3, "PBE0-D3(BJ)": 5.24, "r²SCAN-D4": 5.29, "B2GP-PLYP-D3(BJ)": 5.32, "CCSD(T)": 5.27}, "agreement": "They agree on its sign, and span 0.08 eV (2% of ωB97M-V's).", "of_which_eV": {"zero-point": -0.05, "spin–orbit": -0.02}}, {"dissociative ionisation": "e⁻ + HfCl3(OMe) → HfCl2(OMe)⁺ + Cl + 2 e⁻", "eV": {"ωB97M-V": 12.42, "PBE0-D3(BJ)": 12.34, "r²SCAN-D4": 12.42, "B2GP-PLYP-D3(BJ)": 12.41, "CCSD(T)": 12.41}, "agreement": "They agree on its sign, and span 0.08 eV (1% of ωB97M-V's).", "of_which_eV": {"zero-point": -0.02, "spin–orbit": -0.04}, "dissociation_energy_of_HfCl3(OMe)⁺_into_these_in_ωB97M-V_eV": 1.81}, {"dissociative ionisation": "e⁻ + HfCl3(OMe) → HfCl2(OMe) + Cl⁺ + 2 e⁻", "eV": {"ωB97M-V": 18.29, "PBE0-D3(BJ)": 18.21, "r²SCAN-D4": 18.32, "B2GP-PLYP-D3(BJ)": 18.21, "CCSD(T)": 18.17}, "agreement": "They agree on its sign, and span 0.15 eV (1% of ωB97M-V's).", "of_which_eV": {"zero-point": -0.05, "spin–orbit": 0.01}, "dissociation_energy_of_HfCl3(OMe)⁺_into_these_in_ωB97M-V_eV": 7.68}, {"dissociative attachment": "e⁻ + HfCl3(OMe) → HfCl2(OMe)⁻ + Cl", "eV": {"ωB97M-V": 4.36, "PBE0-D3(BJ)": 4.4, "r²SCAN-D4": 4.54, "B2GP-PLYP-D3(BJ)": 4.37, "CCSD(T)": 4.2}, "agreement": "They agree on its sign, and span 0.34 eV (8% of ωB97M-V's).", "of_which_eV": {"zero-point": -0.08, "spin–orbit": -0.02}, "dissociation_energy_of_HfCl3(OMe)⁻_into_these_in_ωB97M-V_eV": 4.98}, {"dissociative attachment": "e⁻ + HfCl3(OMe) → HfCl2(OMe) + Cl⁻", "eV": {"ωB97M-V": 1.72, "PBE0-D3(BJ)": 1.72, "r²SCAN-D4": 1.72, "B2GP-PLYP-D3(BJ)": 1.81, "CCSD(T)": 1.75}, "agreement": "They agree on its sign, and span 0.09 eV (5% of ωB97M-V's).", "of_which_eV": {"zero-point": -0.05, "spin–orbit": 0.02}, "dissociation_energy_of_HfCl3(OMe)⁻_into_these_in_ωB97M-V_eV": 2.34}, {"ion pair": "e⁻ + HfCl3(OMe) → HfCl2(OMe)⁺ + Cl⁻ + e⁻", "eV": {"ωB97M-V": 8.83, "PBE0-D3(BJ)": 8.83, "r²SCAN-D4": 8.85, "B2GP-PLYP-D3(BJ)": 8.9, "CCSD(T)": 8.88}, "agreement": "They agree on its sign, and span 0.07 eV (1% of ωB97M-V's).", "of_which_eV": {"zero-point": -0.02, "spin–orbit": 0.0}}]}, {"parts": [{"species": "HfCl3", "name": "hafnium trichloride", "spins": {"HfCl3": "doublet", "HfCl3⁺": "singlet", "HfCl3⁻": "singlet"}, "in_ωB97M-V_eV": {"adiabatic ionisation energy": 7.78, "adiabatic electron affinity": 1.34}}, {"species": "OCH3", "name": "methoxy radical", "spins": {"OCH3": "doublet", "OCH3⁺": "singlet", "OCH3⁻": "singlet"}, "in_ωB97M-V_eV": {"adiabatic ionisation energy, to OCH3⁺ (rearranged)": 7.17, "adiabatic electron affinity": 1.46}, "notes": ["OCH3⁺ has 1 stretched or broken C–H bond (1.89 Å) and 1 new O–H contact at a bonding distance (0.98 Å).", "In the search's def2-SVP, the lowest form with the neutral's bonds is a triplet 3.5 eV higher, which may not be a minimum."]}], "thresholds": [{"bond dissociation energy at 0 K": "HfCl3(OMe) → HfCl3 + OCH3", "eV": {"ωB97M-V": 5.34, "PBE0-D3(BJ)": 5.18, "r²SCAN-D4": 5.18, "B2GP-PLYP-D3(BJ)": 5.48, "CCSD(T)": 5.45}, "agreement": "They agree on its sign, and span 0.30 eV (6% of ωB97M-V's).", "of_which_eV": {"zero-point": -0.15, "spin–orbit": 0.05}}, {"dissociative ionisation": "e⁻ + HfCl3(OMe) → HfCl3⁺ + OCH3 + 2 e⁻", "eV": {"ωB97M-V": 13.12, "PBE0-D3(BJ)": 12.93, "r²SCAN-D4": 12.96, "B2GP-PLYP-D3(BJ)": 13.23, "CCSD(T)": 13.25}, "agreement": "They agree on its sign, and span 0.32 eV (2% of ωB97M-V's).", "of_which_eV": {"zero-point": -0.14, "spin–orbit": 0.04}, "dissociation_energy_of_HfCl3(OMe)⁺_into_these_in_ωB97M-V_eV": 2.5}, {"dissociative ionisation": "e⁻ + HfCl3(OMe) → HfCl3 + OCH3⁺ (rearranged) + 2 e⁻", "eV": {"ωB97M-V": 12.51, "PBE0-D3(BJ)": 12.54, "r²SCAN-D4": 12.62, "B2GP-PLYP-D3(BJ)": 12.65, "CCSD(T)": 12.59}, "agreement": "They agree on its sign, and span 0.14 eV (1% of ωB97M-V's).", "of_which_eV": {"zero-point": -0.04, "spin–orbit": 0.05}, "dissociation_energy_of_HfCl3(OMe)⁺_into_these_in_ωB97M-V_eV": 1.9}, {"dissociative attachment": "e⁻ + HfCl3(OMe) → HfCl3⁻ + OCH3", "eV": {"ωB97M-V": 4.0, "PBE0-D3(BJ)": 3.98, "r²SCAN-D4": 4.08, "B2GP-PLYP-D3(BJ)": 4.15, "CCSD(T)": 4.0}, "agreement": "They agree on its sign, and span 0.17 eV (4% of ωB97M-V's).", "of_which_eV": {"zero-point": -0.17, "spin–orbit": 0.04}, "dissociation_energy_of_HfCl3(OMe)⁻_into_these_in_ωB97M-V_eV": 4.62}, {"dissociative attachment": "e⁻ + HfCl3(OMe) → HfCl3 + OCH3⁻", "eV": {"ωB97M-V": 3.88, "PBE0-D3(BJ)": 3.8, "r²SCAN-D4": 3.8, "B2GP-PLYP-D3(BJ)": 3.98, "CCSD(T)": 3.91}, "agreement": "They agree on its sign, and span 0.18 eV (5% of ωB97M-V's).", "of_which_eV": {"zero-point": -0.18, "spin–orbit": 0.05}, "dissociation_energy_of_HfCl3(OMe)⁻_into_these_in_ωB97M-V_eV": 4.5}, {"ion pair": "e⁻ + HfCl3(OMe) → HfCl3⁻ + OCH3⁺ (rearranged) + e⁻", "eV": {"ωB97M-V": 11.18, "PBE0-D3(BJ)": 11.35, "r²SCAN-D4": 11.52, "B2GP-PLYP-D3(BJ)": 11.32, "CCSD(T)": 11.14}, "agreement": "They agree on its sign, and span 0.38 eV (3% of ωB97M-V's).", "of_which_eV": {"zero-point": -0.05, "spin–orbit": 0.04}}]}], "notes": ["In ωB97M-V the lowest dissociative ionisation here is e⁻ + HfCl3(OMe) → HfCl2(OMe)⁺ + Cl + 2 e⁻, at 12.42 eV. It's the lowest in the other methods too.", "In ωB97M-V the lowest dissociative attachment here is e⁻ + HfCl3(OMe) → HfCl2(OMe) + Cl⁻, at 1.72 eV. It's the lowest in the other methods too."]}, "structures": [{"species": "HfCl3(OMe)", "spin": "singlet", "in_ωB97X-D3(BJ)": {"parts": [{"part": "Hf", "count": 1, "Hirshfeld_charge_e": 0.72}, {"part": "Cl", "count": 3, "distances_Å": {"Hf–Cl": 2.34}, "Hirshfeld_charge_e": -0.2}, {"part": "OMe", "count": 1, "distances_Å": {"Hf–O": 1.873}, "Hirshfeld_charge_e": -0.12}], "angles_degrees": {"Cl–Hf–Cl": [110], "Cl–Hf–O": [108, 109]}, "zero_point_energy_eV": 1.237, "atoms_Å": "Hf 0.000 0.000 0.000; Cl 1.919 -0.416 -1.272; Cl -0.040 2.232 0.701; Cl -0.080 -1.433 1.847; C -2.646 -0.577 -1.850; O -1.508 -0.320 -1.064; H -3.250 0.330 -1.925; H -3.238 -1.370 -1.387; H -2.337 -0.891 -2.849"}}, {"species": "HfCl3(OMe)⁺", "spin": "doublet", "⟨S²⟩_in_ωB97M-V": 0.75, "starts_relaxed": {"by the learned potential": 20, "by DFT": 3}, "in_ωB97X-D3(BJ)": {"parts": [{"part": "Hf", "count": 1, "Hirshfeld_charge_e": 0.82, "Hirshfeld_spin": 0.01}, {"part": "Cl", "count": 3, "distances_Å": {"Hf–Cl": 2.28}, "Hirshfeld_charge_e": -0.08, "Hirshfeld_spin": 0.02}, {"part": "OMe", "count": 1, "distances_Å": {"Hf–O": 2.142}, "Hirshfeld_charge_e": 0.42, "Hirshfeld_spin": 0.95}], "angles_degrees": {"Cl–Hf–Cl": [114, 116], "Cl–Hf–O": [103, 104, 105]}, "zero_point_energy_eV": 1.129, "atoms_Å": "Hf 0.000 0.000 0.000; Cl 1.877 -0.940 -0.891; Cl 0.126 2.236 0.429; Cl -0.896 -1.209 1.718; C -2.700 -0.688 -1.787; O -1.479 -0.163 -1.540; H -3.341 0.141 -2.173; H -3.145 -1.237 -0.958; H -2.621 -1.280 -2.730"}}, {"species": "HfCl3(OMe)⁻", "spin": "doublet", "⟨S²⟩_in_ωB97M-V": 0.75, "starts_relaxed": {"by the learned potential": 20, "by DFT": 3}, "in_ωB97X-D3(BJ)": {"parts": [{"part": "Hf", "count": 1, "Hirshfeld_charge_e": 0.39, "Hirshfeld_spin": 0.86}, {"part": "Cl", "count": 1, "distances_Å": {"Hf–Cl": 2.437}, "Hirshfeld_charge_e": -0.35, "Hirshfeld_spin": 0.03}, {"part": "Cl", "count": 2, "distances_Å": {"Hf–Cl": 2.448}, "Hirshfeld_charge_e": -0.35, "Hirshfeld_spin": 0.03}, {"part": "OMe", "count": 1, "distances_Å": {"Hf–O": 1.949}, "Hirshfeld_charge_e": -0.31, "Hirshfeld_spin": 0.03}], "angles_degrees": {"Cl–Hf–Cl": [93, 96, 150], "Cl–Hf–O": [91, 97, 147]}, "zero_point_energy_eV": 1.202, "atoms_Å": "Hf 0.000 0.000 0.000; Cl 1.888 -1.094 -1.085; Cl -1.124 2.046 0.739; Cl 0.653 -0.612 2.283; C -2.588 -0.080 -1.893; O -1.284 -0.236 -1.447; H -3.030 0.843 -1.493; H -3.219 -0.924 -1.580; H -2.615 -0.028 -2.991"}}], "run_times": ["ωB97X-D3(BJ) relaxations of a neutral species, with its vibrations, and its single points in four functionals and with spin–orbit coupling, and its ions at that structure, its Hartree–Fock orbitals and its dipole in small fields, in PySCF, 2 runs (8 to 9 atoms): 663 to 748 s each on 8 vCPUs (AMD EPYC).", "CCSD(T) in a quadruple-zeta basis, in PySCF, 17 runs (4 to 9 atoms): 78 to 5,330 s each on 16 vCPUs (AMD EPYC, Intel Xeon).", "search over the ions' shapes, conformers and spins, with the learned potential OrbMol-v2, 4 runs (4 to 9 atoms): 16 to 45 s each on 4 vCPUs (AMD EPYC).", "ωB97X-D3(BJ) relaxations of a cation, with its vibrations, and its single points in four functionals and with spin–orbit coupling, in PySCF, 2 runs (8 to 9 atoms): 402 to 819 s each on 8 vCPUs (AMD EPYC, Intel Xeon).", "ωB97X-D3(BJ) relaxations of an anion, with its vibrations, and its single points in four functionals and with spin–orbit coupling, in PySCF, 2 runs (8 to 9 atoms): 937 to 1,312 s each on 8 vCPUs (AMD EPYC, Intel Xeon).", "ωB97X-D3(BJ) relaxations of a neutral species, with its vibrations, and its single points in four functionals and with spin–orbit coupling, and its ions at that structure, its Hartree–Fock orbitals and its dipole in small fields, in PySCF, 3 runs (1 to 5 atoms): 20 to 545 s each on 4 vCPUs (AMD EPYC).", "CCSD(T) in a quadruple-zeta basis, in PySCF, 6 runs (1 to 5 atoms): 6 to 30 s each on 4 vCPUs (AMD EPYC).", "ωB97X-D3(BJ) relaxations of a cation, with its vibrations, and its single points in four functionals and with spin–orbit coupling, in PySCF, 3 runs (1 to 5 atoms): 14 to 374 s each on 4 vCPUs (AMD EPYC).", "ωB97X-D3(BJ) relaxations of an anion, with its vibrations, and its single points in four functionals and with spin–orbit coupling, in PySCF, 3 runs (1 to 5 atoms): 13 to 726 s each on 4 vCPUs (AMD EPYC)."]}